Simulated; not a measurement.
{"formula": "Ti4MnFe3", "space_group": "P4/mmm", "property": "orbital make-up of the electronic states", "method": {"name": "r²SCAN, with Löwdin's projections of the states", "program": "our DFT code", "known_error": "In our tests on 61 crystals, our DFT code and VASP agreed within 0.05 eV on a centre and 1 point on a share nine times in ten, but another choice of orbitals often changes a share by 10 to 60% of itself, and typically moves a centre by 0.1 eV, or by 0.3 for an early metal's d and 0.7 for a metal's p."}, "notes": ["Our DFT code projects the states on free atoms' orbitals, made orthogonal by Löwdin's method, and our own script averages over energy, so counts and shares are approximate.", "A shell's centre is the mean energy of the middle 80% of its filled states, over all its element's atoms, and its marks are the means around their 10% and 90% points. Its count includes its share of the bonds, so a formally empty shell has one too.", "Energies are from the Fermi level, and states are counted down to −12 eV, or −17 for Ti 3d. A shell may have gaps between its marks, so its centre is a mean and needn't be a level. Weight in a distant band can pull a mark far out, and the centre too.", "Densities of states are of both spins, and are converged to about 5%, except beside narrow peaks and in dips. Those at the Fermi level are averaged over about 0.1 eV, so beside a steep edge they take in its tail.", "The rest of the states lies in shells that aren't named, such as most elements' outer s, or in no orbital, as between the atoms. Most metals' empty p shells aren't projected on, so their neighbours' counts and shares take in part of that weight.", "The remaining notes are on the crystal's structure and ground state.", "r²SCAN puts the magnetic metals Cr, Fe and Co too low in energy beside many of their compounds, so one that has been made can seem unstable, most of all where that element is among its competing phases.", "r²SCAN can give a metal moments that are too large, or that the real one lacks, and can choose the wrong order."], "caution": "The crystal's structure or ground state is in some doubt; see the notes after the results.", "structure": {"cell": {"a": 2.945, "c": 11.838}, "sites": [["Ti", "2g", 0, 0, 0.1268], ["Ti", "2g", 0, 0, 0.3756], ["Mn", "1c", 0.5, 0.5, 0], ["Fe", "1d", 0.5, 0.5, 0.5], ["Fe", "2h", 0.5, 0.5, 0.2533]], "relaxed_in": "r²SCAN", "starting_structure": "a calculated one from the Alexandria database"}, "values": {"filled_shells": {"Ti 3d": {"electrons_per_atom": 2.9, "centre_eV": -2.15, "lower_mark_eV": -3.7, "upper_mark_eV": -0.8}, "Mn 3d": {"electrons_per_atom": 6.0, "centre_eV": -1.71, "lower_mark_eV": -3.1, "upper_mark_eV": -0.6}, "Fe 3d": {"electrons_per_atom": 7.0, "centre_eV": -1.86, "lower_mark_eV": -3.2, "upper_mark_eV": -0.9}}, "states_at_the_fermi_level_per_eV_per_atom": 0.34, "mean_states_per_eV_per_atom_in_ranges_from_the_fermi_level": {"−1.5 to 0 eV": 1.3, "−0.3 to 0 eV": 0.39, "0 to 0.3 eV": 0.33, "0 to 1.5 eV": 1.0}, "shares_at_the_fermi_level_percent": {"Mn 3d": 31, "Ti 3d": 25, "Fe 3d": 23, "the rest": 21}, "states_at_the_fermi_level_per_eV_per_atom_of_its_element": {"Ti 3d": 0.17, "Mn 3d": 0.84, "Fe 3d": 0.21}}, "ground_state": {"method": "r²SCAN", "program": "our DFT code", "energy_above_hull_meV_per_atom": 8, "magnetic_order": "antiferromagnetic", "kind_of_order_is_decided_in_this_method": false}, "notes_on_the_results": {"notes": ["Within 1.5 eV of the Fermi level the density of states, per eV and atom and averaged over about 0.1 eV, is highest (2.61) at −1.30 eV. It stays above half of that from −2.33 to −0.78 eV, which reaches beyond those 1.5 eV. Within 1.5 eV of the Fermi level it is lowest (0.28) at +0.40 eV.", "The remaining notes are on the crystal's structure and ground state.", "The magnetic order is undecided, since the lowest states are too close to rank with confidence."]}, "run_times": {"this_property": ["Our DFT code, r²SCAN single point with density of states, 2 runs (16 atoms, 1,452-point k-mesh for the density of states, spin-polarised): 1.8 min (432 k-points) and 2.5 min (972 k-points) on 16 vCPUs (AMD EPYC)."]}}